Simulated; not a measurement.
{"material": "amorphous Si₁O₀.₈N₀.₈ on InP", "family": "amorphous insulators on silicon, germanium and other cubic channels", "design": {"channel": "InP", "host": "Si", "guest": null, "share": 0.3, "nitrogen": 0.5}, "what": "one periodic stack of amorphous Si₁O₀.₈N₀.₈ and InP(001), with two interfaces", "formula": "In48N58O59P40Si67", "method": "A stack is periodic, with two abrupt interfaces on InP(001), and has no native oxide, interlayer, hydrogen or fixed charge. Both of the channel's faces end in In. The insulator has just enough extra anions to take the electrons of the faces' cut bonds. The insulator was melted and quenched between the faces by the learned potential PET-MAD, with every mass set to 25 u, under restraints that keep the channel whole, its back bonds free of anions, the anions apart and the film unpolarised. Then r²SCAN relaxed it for up to about eight steps at one k-point, with the channel's inner planes held, and lined up the two sides by the potentials at their atoms. The insulator's edges are medians over 5 cells of the glass alone, which PET-MAD quenched and r²SCAN relaxed. They are from PBE0 with 1/ε∞ of exact exchange, in one snapshot of PET-MAD's zero-point and 300 K vibrations. The channel's edges are HSE06's at r²SCAN's lattice, with the valence edge raised as spin–orbit coupling raises r²SCAN's. The code is our DFT code, but for the channel's lattice and spin–orbit shift and the glass's ε∞, which are VASP's.", "check_against_measurements": {"summary": "This method failed its check, against internal photoemission from one group on 12 channels and photoemission from seven groups on silicon. Between channels, a change in the insulator's conduction edge over the channel's valence edge was 0.68 eV off (root mean square), where 0.5 was allowed and predicting no change gives 0.70. A change of insulator was 0.69 eV off for electrons, against 0.64, and 0.87 for holes, against 0.92. Without silica, both were about twice as far off as predicting no change. Against internal photoemission, the conduction edges of insulators other than silica lay 0.5 eV too low on silicon, on average, and 0.5 eV too high on germanium. Barriers for holes were 0.7 eV too high on average, and Al₂O₃'s and HfO₂'s on silicon 0.9 to 2.3 eV too high. Nine of the alloy channels weren't compared, SiGe among them. The channel's gap, which the barrier for electrons subtracts, is unchecked, as are the density, the permittivity and the bonds.", "properties": {}}, "caveats": ["The potential feels no long-range field, and it sets where the ions near the interface end up, and so the interface's dipole. Melting eight pairs again in r²SCAN moved their mean barriers by up to 0.7 eV, and the standard errors leave that out.", "A stack has a gap if r²SCAN gives it over 0.3 eV at its one k-point. The others are averaged in, and the mean is unsound if they are the majority.", "By our own rule, a cell is partly crystallised if its cations' strongest Bragg peak is over half a perfect crystal's. Glassy ones have 0.15 to 0.4 of it, and some lie between.", "The hybrid's gaps of these glasses can miss those of real films by about 2 eV either way. Silica's is 9.9 eV against a measured 8.9 (Afanas'ev and Stesmans, 2000)."], "this_stack": {"electron_barrier_ev": null, "hole_barrier_ev": null, "r2scan_gap_at_one_k_point_ev": 0.059}, "mean_of_all_stacks": {"electron_barrier_ev": null, "hole_barrier_ev": null, "percent_with_a_gap": 20.0}, "partly_crystallised": false, "strongest_bragg_peak_of_the_cations": 0.224, "mean_atom_of_the_channel_faces": {"bonds_to_insulator_anions": 1.938, "bonds_to_insulator_cations": 0.188, "bonds_along_the_face": 0.125, "share_with_under_four_bonds": 0.0}, "largest_force_left_ev_angstrom": 0.078, "quench_ps": 13.8, "structure_from_learned_potential": {"lattice_angstrom": [[11.81, 0.0, 0.0], [0.0, 11.81, 0.0], [0.0, 0.0, 33.686]], "sites_fractional": [["In", 0.0191, 0.0035, 0.4347], ["In", 0.2082, 0.2613, 0.4528], ["In", 0.0114, 0.5206, 0.4419], ["In", 0.2581, 0.7588, 0.4346], ["In", 0.4961, 0.0114, 0.4373], ["In", 0.7331, 0.2317, 0.4176], ["In", 0.4992, 0.488, 0.4332], ["In", 0.805, 0.7828, 0.4426], ["P", 0.1196, 0.3826, 0.3983], ["P", 0.3558, 0.1362, 0.3993], ["P", 0.1369, 0.8783, 0.3897], ["P", 0.3755, 0.625, 0.3945], ["P", 0.6185, 0.3769, 0.3852], ["P", 0.8938, 0.1212, 0.39], ["P", 0.6303, 0.8653, 0.4009], ["P", 0.8836, 0.631, 0.3956], ["In", 0.0066, 0.2565, 0.3491], ["In", 0.2587, 0.0087, 0.3495], ["In", 0.0047, 0.7535, 0.3494], ["In", 0.2499, 0.5006, 0.351], ["In", 0.4869, 0.2392, 0.35], ["In", 0.7461, 0.9938, 0.3528], ["In", 0.5069, 0.7506, 0.3522], ["In", 0.7554, 0.5076, 0.3501], ["P", 0.125, 0.125, 0.3068], ["P", 0.375, 0.375, 0.3068], ["P", 0.125, 0.625, 0.3068], ["P", 0.375, 0.875, 0.3068], ["P", 0.625, 0.125, 0.3068], ["P", 0.875, 0.375, 0.3068], ["P", 0.625, 0.625, 0.3068], ["P", 0.875, 0.875, 0.3068], ["In", 0.0, 0.0, 0.2629], ["In", 0.25, 0.25, 0.2629], ["In", 0.0, 0.5, 0.2629], ["In", 0.25, 0.75, 0.2629], ["In", 0.5, 0.0, 0.2629], ["In", 0.75, 0.25, 0.2629], ["In", 0.5, 0.5, 0.2629], ["In", 0.75, 0.75, 0.2629], ["P", 0.125, 0.375, 0.2191], ["P", 0.375, 0.125, 0.2191], ["P", 0.125, 0.875, 0.2191], ["P", 0.375, 0.625, 0.2191], ["P", 0.625, 0.375, 0.2191], ["P", 0.875, 0.125, 0.2191], ["P", 0.625, 0.875, 0.2191], ["P", 0.875, 0.625, 0.2191], ["In", 0.0, 0.25, 0.1753], ["In", 0.25, 0.0, 0.1753], ["In", 0.0, 0.75, 0.1753], ["In", 0.25, 0.5, 0.1753], ["In", 0.5, 0.25, 0.1753], ["In", 0.75, 0.0, 0.1753], ["In", 0.5, 0.75, 0.1753], ["In", 0.75, 0.5, 0.1753], ["P", 0.125, 0.125, 0.1315], ["P", 0.375, 0.375, 0.1315], ["P", 0.125, 0.625, 0.1315], ["P", 0.375, 0.875, 0.1315], ["P", 0.625, 0.125, 0.1315], ["P", 0.875, 0.375, 0.1315], ["P", 0.625, 0.625, 0.1315], ["P", 0.875, 0.875, 0.1315], ["In", 0.0073, 0.9921, 0.0878], ["In", 0.2461, 0.2553, 0.0866], ["In", 0.0042, 0.4973, 0.0893], ["In", 0.2562, 0.7488, 0.0867], ["In", 0.4949, 0.0071, 0.0852], ["In", 0.749, 0.2462, 0.0867], ["In", 0.5083, 0.4938, 0.0888], ["In", 0.7549, 0.7461, 0.0883], ["P", 0.1342, 0.3946, 0.0428], ["P", 0.3702, 0.1372, 0.0406], ["P", 0.1347, 0.8748, 0.0419], ["P", 0.3894, 0.6222, 0.048], ["P", 0.6216, 0.3675, 0.0409], ["P", 0.8845, 0.1243, 0.0472], ["P", 0.6374, 0.8823, 0.0473], ["P", 0.8803, 0.6165, 0.0459], ["In", 0.996, 0.2689, 0.0065], ["In", 0.2114, 0.047, 0.9984], ["In", 0.0353, 0.7154, 0.0027], ["In", 0.2857, 0.5014, 0.9952], ["In", 0.4417, 0.3114, 0.998], ["In", 0.7784, 0.9857, 0.0027], ["In", 0.5267, 0.7411, 0.0068], ["In", 0.7594, 0.4866, 0.0008], ["Si", 0.261, 0.352, 0.726], ["Si", 0.2394, 0.646, 0.5237], ["N", 0.2679, 0.4893, 0.7146], ["O", 0.6542, 0.7604, 0.6733], ["N", 0.8377, 0.8001, 0.8174], ["O", 0.7857, 0.6555, 0.4992], ["O", 0.0213, 0.5601, 0.9676], ["Si", 0.5239, 0.4981, 0.6222], ["Si", 0.4906, 0.5853, 0.5364], ["O", 0.0081, 0.0009, 0.9333], ["Si", 0.4049, 0.947, 0.9426], ["Si", 0.5572, 0.4399, 0.8236], ["O", 0.8627, 0.3445, 0.9691], ["N", 0.3817, 0.1743, 0.5705], ["O", 0.1004, 0.5403, 0.637], ["Si", 0.3194, 0.1255, 0.6127], ["N", 0.2814, 0.7555, 0.9035], ["Si", 0.9594, 0.8752, 0.9343], ["Si", 0.5974, 0.6149, 0.9337], ["N", 0.4112, 0.8292, 0.971], ["Si", 0.2141, 0.1651, 0.6746], ["N", 0.641, 0.1889, 0.8209], ["O", 0.2875, 0.8755, 0.8294], ["Si", 0.1076, 0.0477, 0.5178], ["N", 0.67, 0.4002, 0.7903], ["N", 0.18, 0.3963, 0.5053], ["Si", 0.3803, 0.5323, 0.6925], ["Si", 0.3854, 0.7206, 0.5942], ["Si", 0.7101, 0.8843, 0.6722], ["N", 0.9529, 0.2084, 0.9042], ["O", 0.7025, 0.9497, 0.7146], ["N", 0.8312, 0.2287, 0.8368], ["O", 0.2641, 0.7003, 0.6171], ["N", 0.9398, 0.019, 0.8453], ["Si", 0.7443, 0.2708, 0.7984], ["Si", 0.285, 0.8772, 0.5169], ["O", 0.5451, 0.2665, 0.9417], ["Si", 0.5108, 0.9554, 0.6131], ["Si", 0.0479, 0.0909, 0.607], ["Si", 0.4666, 0.2928, 0.5662], ["Si", 0.1831, 0.8085, 0.8078], ["Si", 0.635, 0.1403, 0.4869], ["O", 0.6252, 0.7415, 0.8088], ["O", 0.309, 0.8391, 0.7043], ["Si", 0.4913, 0.2225, 0.7416], ["O", 0.632, 0.4784, 0.9297], ["O", 0.8086, 0.5809, 0.774], ["O", 0.3111, 0.7587, 0.5476], ["Si", 0.9522, 0.1601, 0.8504], ["Si", 0.7125, 0.189, 0.8657], ["Si", 0.0481, 0.8014, 0.4994], ["N", 0.1509, 0.5845, 0.559], ["N", 0.6461, 0.5436, 0.6473], ["N", 0.0287, 0.7313, 0.6288], ["Si", 0.2002, 0.9153, 0.7153], ["Si", 0.8839, 0.6818, 0.7913], ["N", 0.7335, 0.1522, 0.6051], ["N", 0.4469, 0.661, 0.6885], ["O", 0.4676, 0.8231, 0.6069], ["O", 0.2811, 0.9987, 0.946], ["Si", 0.36, 0.8154, 0.8667], ["O", 0.393, 0.3718, 0.5386], ["O", 0.8599, 0.5649, 0.5687], ["O", 0.6635, 0.9477, 0.7854], ["N", 0.7339, 0.2939, 0.9017], ["Si", 0.1808, 0.2105, 0.8564], ["Si", 0.9803, 0.8578, 0.6461], ["N", 0.5553, 0.0245, 0.5714], ["Si", 0.0815, 0.6585, 0.8435], ["O", 0.1673, 0.1382, 0.897], ["Si", 0.9658, 0.5638, 0.9239], ["N", 0.0703, 0.203, 0.8271], ["O", 0.168, 0.2659, 0.7032], ["O", 0.5441, 0.3632, 0.8656], ["N", 0.1387, 0.9073, 0.5201], ["O", 0.4805, 0.033, 0.8326], ["N", 0.2934, 0.2889, 0.851], ["O", 0.6382, 0.5897, 0.4486], ["O", 0.2146, 0.0472, 0.7043], ["Si", 0.6002, 0.637, 0.6874], ["O", 0.5227, 0.3773, 0.5992], ["N", 0.496, 0.0974, 0.4952], ["Si", 0.437, 0.295, 0.6672], ["O", 0.6102, 0.5519, 0.8412], ["Si", 0.8308, 0.235, 0.6303], ["Si", 0.5992, 0.1293, 0.9422], ["Si", 0.0493, 0.7703, 0.73], ["O", 0.9771, 0.6094, 0.817], ["Si", 0.8977, 0.6214, 0.526], ["O", 0.7074, 0.8458, 0.9429], ["N", 0.5925, 0.2484, 0.5482], ["N", 0.431, 0.7006, 0.8445], ["N", 0.1022, 0.1694, 0.9734], ["O", 0.7914, 0.3649, 0.5436], ["O", 0.4479, 0.2483, 0.7901], ["Si", 0.0588, 0.1312, 0.9278], ["O", 0.8792, 0.5746, 0.664], ["N", 0.6788, 0.6499, 0.9775], ["N", 0.1611, 0.7075, 0.4867], ["N", 0.0648, 0.8063, 0.8376], ["O", 0.3752, 0.6914, 0.7653], ["N", 0.6249, 0.098, 0.8934], ["O", 0.6762, 0.2829, 0.4817], ["Si", 0.3348, 0.3477, 0.8097], ["N", 0.1497, 0.8449, 0.7577], ["N", 0.642, 0.701, 0.8932], ["Si", 0.5522, 0.9866, 0.8712], ["O", 0.6055, 0.2766, 0.7247], ["O", 0.0029, 0.964, 0.6179], ["N", 0.2113, 0.6601, 0.8169], ["Si", 0.5249, 0.1286, 0.8036], ["O", 0.8557, 0.6497, 0.9326], ["O", 0.0717, 0.7933, 0.9399], ["Si", 0.7416, 0.28, 0.7152], ["O", 0.9348, 0.7528, 0.753], ["N", 0.3254, 0.2252, 0.6483], ["O", 0.0623, 0.6548, 0.7045], ["N", 0.4619, 0.6175, 0.9463], ["N", 0.7729, 0.4196, 0.7088], ["N", 0.6196, 0.5847, 0.7316], ["O", 0.0052, 0.3971, 0.567], ["O", 0.5427, 0.2073, 0.6546], ["N", 0.6224, 0.9804, 0.6464], ["Si", 0.87, 0.321, 0.9198], ["O", 0.9579, 0.1854, 0.6221], ["Si", 0.1621, 0.697, 0.9228], ["O", 0.3905, 0.013, 0.6271], ["O", 0.5068, 0.856, 0.7349], ["O", 0.4968, 0.0466, 0.9556], ["N", 0.5564, 0.699, 0.5184], ["N", 0.1757, 0.1066, 0.628], ["Si", 0.5941, 0.9589, 0.7446], ["Si", 0.4106, 0.7606, 0.7253], ["Si", 0.6481, 0.6143, 0.4957], ["Si", 0.0083, 0.617, 0.6617], ["Si", 0.574, 0.6798, 0.8482], ["O", 0.9695, 0.7378, 0.5333], ["Si", 0.1396, 0.6423, 0.6063], ["O", 0.9179, 0.4465, 0.9051], ["O", 0.2451, 0.3388, 0.7734], ["N", 0.2316, 0.6493, 0.965], ["N", 0.5233, 0.0852, 0.754], ["Si", 0.7145, 0.5011, 0.7514], ["N", 0.4596, 0.5953, 0.5885], ["N", 0.3909, 0.2829, 0.7155], ["Si", 0.4456, 0.0683, 0.5403], ["N", 0.8776, 0.8442, 0.8931], ["O", 0.0618, 0.1001, 0.5584], ["O", 0.3429, 0.8699, 0.4741], ["N", 0.661, 0.0902, 0.4417], ["O", 0.7997, 0.2348, 0.756], ["Si", 0.7875, 0.739, 0.9626], ["N", 0.979, 0.5229, 0.5021], ["Si", 0.7769, 0.4785, 0.6609], ["N", 0.0741, 0.6162, 0.8923], ["Si", 0.3557, 0.6229, 0.8085], ["Si", 0.6612, 0.1245, 0.5634], ["N", 0.4451, 0.9116, 0.8933], ["N", 0.4126, 0.4758, 0.8091], ["O", 0.725, 0.0943, 0.5221], ["N", 0.956, 0.8596, 0.4665], ["O", 0.7039, 0.1165, 0.9714], ["Si", 0.6566, 0.1284, 0.6482], ["N", 0.8276, 0.3821, 0.6237], ["N", 0.6002, 0.4858, 0.5208], ["N", 0.8888, 0.8362, 0.9792], ["Si", 0.9377, 0.8792, 0.8464], ["Si", 0.3198, 0.4279, 0.5035], ["N", 0.668, 0.9051, 0.8602], ["Si", 0.0816, 0.4654, 0.5332], ["N", 0.3549, 0.5672, 0.5119], ["O", 0.0644, 0.8721, 0.6922], ["Si", 0.729, 0.8226, 0.8956], ["Si", 0.6081, 0.3578, 0.9088], ["N", 0.1162, 0.1153, 0.4758], ["N", 0.766, 0.195, 0.675], ["O", 0.368, 0.3826, 0.4609], ["Si", 0.3575, 0.7134, 0.9469], ["N", 0.4436, 0.4419, 0.6607], ["Si", 0.8717, 0.4273, 0.5763], ["Si", 0.7042, 0.8509, 0.8152], ["O", 0.341, 0.9772, 0.5427], ["O", 0.8478, 0.8668, 0.6607], ["Si", 0.6651, 0.3558, 0.524]]}, "structure_after_r2scan": {"lattice_angstrom": [[11.81, 0.0, 0.0], [0.0, 11.81, 0.0], [0.0, 0.0, 33.686]], "sites_fractional": [["In", 0.0117, 0.9994, 0.4339], ["In", 0.2262, 0.2339, 0.4418], ["In", 0.0301, 0.5135, 0.4501], ["In", 0.2443, 0.7502, 0.4341], ["In", 0.4954, 0.0013, 0.4362], ["In", 0.731, 0.232, 0.4172], ["In", 0.493, 0.4842, 0.4392], ["In", 0.7951, 0.7721, 0.4396], ["P", 0.1185, 0.3762, 0.3987], ["P", 0.3625, 0.1246, 0.3954], ["P", 0.131, 0.8757, 0.3892], ["P", 0.37, 0.6171, 0.3965], ["P", 0.6148, 0.3827, 0.388], ["P", 0.89, 0.1208, 0.3896], ["P", 0.6273, 0.8604, 0.3991], ["P", 0.892, 0.6196, 0.3984], ["In", 0.0055, 0.2563, 0.349], ["In", 0.2527, 0.0022, 0.348], ["In", 0.999, 0.7475, 0.35], ["In", 0.2456, 0.4956, 0.3514], ["In", 0.491, 0.2436, 0.3497], ["In", 0.7433, 0.9924, 0.3524], ["In", 0.5003, 0.7438, 0.3527], ["In", 0.7571, 0.5091, 0.3515], ["P", 0.125, 0.125, 0.3068], ["P", 0.375, 0.375, 0.3068], ["P", 0.125, 0.625, 0.3068], ["P", 0.375, 0.875, 0.3068], ["P", 0.625, 0.125, 0.3068], ["P", 0.875, 0.375, 0.3068], ["P", 0.625, 0.625, 0.3068], ["P", 0.875, 0.875, 0.3068], ["In", 0.0, 0.0, 0.2629], ["In", 0.25, 0.25, 0.2629], ["In", 0.0, 0.5, 0.2629], ["In", 0.25, 0.75, 0.2629], ["In", 0.5, 0.0, 0.2629], ["In", 0.75, 0.25, 0.2629], ["In", 0.5, 0.5, 0.2629], ["In", 0.75, 0.75, 0.2629], ["P", 0.125, 0.375, 0.2191], ["P", 0.375, 0.125, 0.2191], ["P", 0.125, 0.875, 0.2191], ["P", 0.375, 0.625, 0.2191], ["P", 0.625, 0.375, 0.2191], ["P", 0.875, 0.125, 0.2191], ["P", 0.625, 0.875, 0.2191], ["P", 0.875, 0.625, 0.2191], ["In", 0.0, 0.25, 0.1753], ["In", 0.25, 0.0, 0.1753], ["In", 0.0, 0.75, 0.1753], ["In", 0.25, 0.5, 0.1753], ["In", 0.5, 0.25, 0.1753], ["In", 0.75, 0.0, 0.1753], ["In", 0.5, 0.75, 0.1753], ["In", 0.75, 0.5, 0.1753], ["P", 0.125, 0.125, 0.1315], ["P", 0.375, 0.375, 0.1315], ["P", 0.125, 0.625, 0.1315], ["P", 0.375, 0.875, 0.1315], ["P", 0.625, 0.125, 0.1315], ["P", 0.875, 0.375, 0.1315], ["P", 0.625, 0.625, 0.1315], ["P", 0.875, 0.875, 0.1315], ["In", 0.0045, 0.9942, 0.0873], ["In", 0.2439, 0.2563, 0.0865], ["In", 0.0011, 0.4998, 0.0894], ["In", 0.2515, 0.7526, 0.0865], ["In", 0.4921, 0.0091, 0.0857], ["In", 0.7466, 0.2481, 0.0867], ["In", 0.5054, 0.4961, 0.0885], ["In", 0.7512, 0.7492, 0.0884], ["P", 0.1275, 0.3932, 0.042], ["P", 0.3643, 0.136, 0.0396], ["P", 0.1282, 0.8752, 0.0401], ["P", 0.3818, 0.6224, 0.0474], ["P", 0.6166, 0.3676, 0.0403], ["P", 0.8786, 0.1241, 0.0457], ["P", 0.6311, 0.8836, 0.0468], ["P", 0.8731, 0.6164, 0.0459], ["In", 0.987, 0.2707, 0.005], ["In", 0.2028, 0.0488, 0.9971], ["In", 0.0225, 0.7159, 0.002], ["In", 0.2753, 0.5019, 0.9949], ["In", 0.435, 0.3123, 0.9987], ["In", 0.7697, 0.9864, 0.0016], ["In", 0.5177, 0.7435, 0.0074], ["In", 0.7511, 0.4897, 0.0003], ["Si", 0.2402, 0.35, 0.7251], ["Si", 0.2143, 0.6416, 0.5228], ["N", 0.2471, 0.4872, 0.7139], ["O", 0.6314, 0.7609, 0.6719], ["N", 0.8203, 0.8002, 0.8163], ["O", 0.7593, 0.6676, 0.502], ["O", 0.0033, 0.561, 0.9659], ["Si", 0.501, 0.4983, 0.621], ["Si", 0.4638, 0.5869, 0.5346], ["O", 0.9887, 0.0014, 0.9336], ["Si", 0.3925, 0.9433, 0.941], ["Si", 0.5407, 0.4384, 0.8226], ["O", 0.8516, 0.3427, 0.9676], ["N", 0.3587, 0.1733, 0.5683], ["O", 0.0795, 0.5426, 0.6369], ["Si", 0.2969, 0.1258, 0.6108], ["N", 0.2662, 0.7536, 0.9022], ["Si", 0.9441, 0.8737, 0.9335], ["Si", 0.5831, 0.6129, 0.9322], ["N", 0.4026, 0.8232, 0.9685], ["Si", 0.1926, 0.1651, 0.6729], ["N", 0.6242, 0.1869, 0.8191], ["O", 0.2717, 0.8734, 0.8277], ["Si", 0.0991, 0.0454, 0.5156], ["N", 0.6513, 0.3979, 0.7887], ["N", 0.1459, 0.4235, 0.5026], ["Si", 0.3589, 0.5305, 0.6915], ["Si", 0.3628, 0.7211, 0.5931], ["Si", 0.687, 0.8849, 0.6704], ["N", 0.9391, 0.2082, 0.9022], ["O", 0.6791, 0.9508, 0.7125], ["N", 0.8146, 0.2254, 0.8347], ["O", 0.2429, 0.7051, 0.6171], ["N", 0.9299, 0.0189, 0.8443], ["Si", 0.7265, 0.2691, 0.7966], ["Si", 0.2684, 0.8735, 0.5155], ["O", 0.5322, 0.2648, 0.9406], ["Si", 0.4887, 0.9565, 0.6109], ["Si", 0.0262, 0.0906, 0.6044], ["Si", 0.4377, 0.2956, 0.5644], ["Si", 0.1666, 0.807, 0.8064], ["Si", 0.6157, 0.1456, 0.4851], ["O", 0.6067, 0.7424, 0.8076], ["O", 0.2889, 0.8392, 0.7028], ["Si", 0.4707, 0.2201, 0.7401], ["O", 0.6192, 0.4769, 0.9283], ["O", 0.7886, 0.5805, 0.7729], ["O", 0.2891, 0.7562, 0.5464], ["Si", 0.9356, 0.1611, 0.8497], ["Si", 0.6953, 0.1883, 0.8642], ["Si", 0.028, 0.7997, 0.498], ["N", 0.1265, 0.5909, 0.56], ["N", 0.6235, 0.5434, 0.6462], ["N", 0.006, 0.7326, 0.6288], ["Si", 0.1796, 0.9149, 0.7138], ["Si", 0.8649, 0.681, 0.7901], ["N", 0.7074, 0.1577, 0.6032], ["N", 0.4255, 0.6593, 0.6873], ["O", 0.4457, 0.8243, 0.6044], ["O", 0.2678, 0.9928, 0.945], ["Si", 0.3437, 0.8132, 0.8653], ["O", 0.3519, 0.3745, 0.541], ["O", 0.8328, 0.5732, 0.5707], ["O", 0.6451, 0.9466, 0.7837], ["N", 0.7203, 0.2925, 0.9001], ["Si", 0.166, 0.2054, 0.8551], ["Si", 0.9573, 0.8595, 0.6453], ["N", 0.5332, 0.0267, 0.5694], ["Si", 0.0643, 0.6574, 0.8419], ["O", 0.1498, 0.13, 0.8946], ["Si", 0.9492, 0.5637, 0.9222], ["N", 0.0548, 0.1984, 0.8254], ["O", 0.1469, 0.2653, 0.7019], ["O", 0.5301, 0.3621, 0.8646], ["N", 0.1232, 0.9027, 0.5173], ["O", 0.4628, 0.0333, 0.8317], ["N", 0.2785, 0.2822, 0.8494], ["O", 0.6232, 0.6087, 0.4477], ["O", 0.1937, 0.0465, 0.7022], ["Si", 0.5788, 0.6368, 0.6862], ["O", 0.4999, 0.3795, 0.5966], ["N", 0.4774, 0.0957, 0.4924], ["Si", 0.4156, 0.2938, 0.6659], ["O", 0.5933, 0.5517, 0.8388], ["Si", 0.8078, 0.2363, 0.6283], ["Si", 0.5849, 0.1273, 0.9411], ["Si", 0.0294, 0.7702, 0.7293], ["O", 0.9591, 0.6095, 0.8156], ["Si", 0.871, 0.63, 0.5278], ["O", 0.6931, 0.8445, 0.9412], ["N", 0.5631, 0.2521, 0.545], ["N", 0.4135, 0.6984, 0.8427], ["N", 0.092, 0.1701, 0.971], ["O", 0.76, 0.3765, 0.5439], ["O", 0.4288, 0.2462, 0.7889], ["Si", 0.0429, 0.1285, 0.9266], ["O", 0.8574, 0.5749, 0.6641], ["N", 0.6643, 0.6491, 0.9762], ["N", 0.1358, 0.6985, 0.4845], ["N", 0.0483, 0.8056, 0.836], ["O", 0.3548, 0.6899, 0.7637], ["N", 0.6078, 0.0987, 0.8919], ["O", 0.6562, 0.2879, 0.4803], ["Si", 0.3189, 0.3442, 0.808], ["N", 0.1308, 0.8442, 0.7563], ["N", 0.6255, 0.7002, 0.8914], ["Si", 0.536, 0.9862, 0.87], ["O", 0.5857, 0.2716, 0.7232], ["O", 0.9815, 0.9646, 0.6168], ["N", 0.1933, 0.6589, 0.8153], ["Si", 0.5075, 0.127, 0.8023], ["O", 0.8385, 0.6498, 0.9299], ["O", 0.0578, 0.7943, 0.9378], ["Si", 0.7217, 0.2785, 0.7137], ["O", 0.9138, 0.7527, 0.7516], ["N", 0.3047, 0.2241, 0.6468], ["O", 0.0431, 0.6549, 0.7038], ["N", 0.4458, 0.612, 0.9429], ["N", 0.7507, 0.4187, 0.7079], ["N", 0.5996, 0.5849, 0.7303], ["O", 0.9777, 0.4026, 0.5683], ["O", 0.5211, 0.2073, 0.653], ["N", 0.6008, 0.9809, 0.6441], ["Si", 0.8552, 0.3211, 0.9185], ["O", 0.933, 0.1845, 0.6178], ["Si", 0.1464, 0.6955, 0.9215], ["O", 0.3677, 0.0128, 0.6247], ["O", 0.4861, 0.8543, 0.7338], ["O", 0.4835, 0.0428, 0.9542], ["N", 0.5301, 0.7029, 0.5193], ["N", 0.1525, 0.1099, 0.6261], ["Si", 0.5733, 0.9572, 0.7434], ["Si", 0.3898, 0.7594, 0.7238], ["Si", 0.6247, 0.6273, 0.4951], ["Si", 0.9863, 0.6177, 0.6615], ["Si", 0.5565, 0.6788, 0.8467], ["O", 0.9476, 0.7442, 0.5331], ["Si", 0.1178, 0.6472, 0.6071], ["O", 0.9017, 0.4461, 0.9032], ["O", 0.2268, 0.3351, 0.7726], ["N", 0.2165, 0.6477, 0.9636], ["N", 0.5014, 0.0828, 0.753], ["Si", 0.6944, 0.5008, 0.7502], ["N", 0.4352, 0.5948, 0.5873], ["N", 0.3705, 0.2815, 0.7144], ["Si", 0.4247, 0.0691, 0.5378], ["N", 0.862, 0.8464, 0.8917], ["O", 0.046, 0.0947, 0.5559], ["O", 0.3278, 0.8604, 0.4734], ["N", 0.6494, 0.0953, 0.4406], ["O", 0.7815, 0.2332, 0.7542], ["Si", 0.7725, 0.738, 0.9609], ["N", 0.9465, 0.5288, 0.5047], ["Si", 0.7543, 0.4791, 0.6605], ["N", 0.058, 0.6156, 0.8907], ["Si", 0.3376, 0.6211, 0.807], ["Si", 0.6359, 0.1296, 0.5615], ["N", 0.4297, 0.9093, 0.8916], ["N", 0.395, 0.4727, 0.8081], ["O", 0.7039, 0.1023, 0.521], ["N", 0.9397, 0.8587, 0.4644], ["O", 0.6908, 0.1143, 0.9697], ["Si", 0.6346, 0.1288, 0.6465], ["N", 0.8037, 0.3839, 0.6233], ["N", 0.5676, 0.4871, 0.514], ["N", 0.8747, 0.8328, 0.9779], ["Si", 0.922, 0.8774, 0.8452], ["Si", 0.2884, 0.4281, 0.5028], ["N", 0.6528, 0.906, 0.8589], ["Si", 0.051, 0.4765, 0.5354], ["N", 0.3318, 0.5669, 0.5097], ["O", 0.0427, 0.8728, 0.6914], ["Si", 0.7126, 0.8216, 0.8938], ["Si", 0.5946, 0.3561, 0.908], ["N", 0.1179, 0.1117, 0.4736], ["N", 0.7451, 0.1948, 0.6731], ["O", 0.3438, 0.3721, 0.4628], ["Si", 0.3424, 0.709, 0.9451], ["N", 0.422, 0.4405, 0.6594], ["Si", 0.8442, 0.4349, 0.5766], ["Si", 0.6865, 0.8507, 0.8139], ["O", 0.3205, 0.9777, 0.5401], ["O", 0.8251, 0.8686, 0.6597], ["Si", 0.6384, 0.3599, 0.522]]}, "definitions": "The barrier for holes is the channel's valence edge less the insulator's, and that for electrons is the insulator's conduction edge less the channel's. By our own rule, the glass's valence edge passes over one filled level for every 20 anions, which in oxides usually puts it 0.2 to 0.7 eV under the highest, and with nitrogen can put it further. Its conduction edge passes over up to as many empty levels that are spread over fewer than ten atoms.", "notes_on_the_results": {"why_null": "Most of this design's stacks have no gap, so charge can cross their interfaces and pin the line-up. The mean barriers are left null, as are those of each stack with no gap."}, "run_times": ["r²SCAN and HSE06 on the channel's crystal in our DFT code (8 atoms): 28 s on 16 vCPUs (AMD EPYC).", "melt, quench and vibrations of the glass with PET-MAD, 6 runs (125 atoms): 1,807 to 3,124 s each on 4 vCPUs (AMD EPYC).", "r²SCAN relaxation of the glass in our DFT code, 5 runs (125 atoms): 89 to 434 s each on 16 vCPUs (AMD EPYC).", "levels of the glass in our DFT code, once with HSE06 and twice with dielectric-dependent PBE0, 5 runs (125 atoms): 281 to 481 s each on 16 vCPUs (AMD EPYC, Intel Xeon).", "r²SCAN relaxation of the glass in our DFT code, with no result: 279 s on 16 vCPUs (AMD EPYC).", "melt and quench of the insulator on the channel with PET-MAD, 10 runs (272 atoms): 718 to 1,257 s each on 16 vCPUs (Intel Xeon).", "r²SCAN relaxation of the stack in our DFT code, 10 runs (272 atoms): 244 to 571 s each on 16 vCPUs (AMD EPYC, Intel Xeon)."]}